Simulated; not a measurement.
{"formula": "CaLa2Te4", "space_group": "Cmcm", "property": "orbital make-up of the electronic states", "method": {"name": "r²SCAN+rVV10, with Löwdin's projections of the states", "program": "our DFT code", "known_error": "In our tests on 61 crystals, our DFT code and VASP agreed within 0.05 eV on a centre and 1 point on a share nine times in ten, but another choice of orbitals often changes a share by 10 to 60% of itself, and typically moves a centre by 0.1 eV, or by 0.3 for an early metal's d and 0.7 for a metal's p."}, "notes": ["Our DFT code projects the states on free atoms' orbitals, made orthogonal by Löwdin's method, and our own script averages over energy, so counts and shares are approximate.", "A shell's centre is the mean energy of the middle 80% of its filled states, over all its element's atoms, and its marks are the means around their 10% and 90% points. Its count includes its share of the bonds, so a formally empty shell has one too.", "Energies are from the valence-band top, and states are counted down to −12 eV, or −17 for La 5d, Te 5s and Te 5p. A shell may have gaps between its marks, so its centre is a mean and needn't be a level. Weight in a distant band can pull a mark far out, and the centre too.", "The shares of the highest filled and the lowest empty state are means over any states that are degenerate with them. Those within 0.3 eV can differ, since a flatter band nearby can outweigh that state.", "The rest of the states lies in shells that aren't named, such as most elements' outer s, or in no orbital, as between the atoms. Most metals' empty p shells aren't projected on, so their neighbours' counts and shares take in part of that weight.", "The empty d shell of Ca is projected on for the shares, and not for the counts.", "The d shells of Ca and La are wide enough to take in part of the neighbours' states, so their weight in the filled states can be too high.", "The f shell of La is empty in the free atom, so its count is mixed in from other states, and its weight in the filled states depends much on the projection.", "r²SCAN puts the empty f levels of La too low, so their share of the lowest empty states can be too high.", "These states are calculated without spin–orbit coupling, which would split Te 5p.", "The remaining notes are on the crystal's structure and ground state.", "Without spin–orbit coupling, a narrow gap in r²SCAN+rVV10 of a compound of Sb, Te, Hg or Tl can be too wide as well as too narrow.", "With spin–orbit coupling a gap in r²SCAN+rVV10 is usually too narrow, so it needn't be nearer the real one than the gap without."], "structure": {"cell": {"a": 4.485, "b": 14.909, "c": 15.435}, "sites": [["Ca", "4c", 0, 0.1171, 0.25], ["La", "8f", 0, 0.3655, 0.073], ["Te", "4a", 0, 0, 0], ["Te", "4c", 0, 0.47, 0.25], ["Te", "8f", 0, 0.2782, 0.6224]], "relaxed_in": "r²SCAN+rVV10", "starting_structure": "a calculated one from the Alexandria database"}, "values": {"filled_shells": {"La 5d": {"electrons_per_atom": 1.8, "centre_eV": null, "lower_mark_eV": null, "upper_mark_eV": -0.9}, "La 4f": {"electrons_per_atom": 0.2, "centre_eV": -1.06, "lower_mark_eV": -3.4, "upper_mark_eV": -0.3}, "Te 5s": {"electrons_per_atom": 1.8, "centre_eV": -10.02, "lower_mark_eV": -10.4, "upper_mark_eV": -9.6}, "Te 5p": {"electrons_per_atom": 4.8, "centre_eV": -1.63, "lower_mark_eV": -2.8, "upper_mark_eV": -0.6}}, "shares_within_0.3_eV_of_the_valence_band_top_percent": {"Te 5p": 85, "La 4f": 7, "La 5d": 5, "Ca 3d": 1, "the rest": 2}, "shares_within_0.3_eV_of_the_conduction_band_bottom_percent": {"La 5d": 77, "Te 5p": 9, "La 4f": 6, "Ca 3d": 4, "the rest": 4}, "shares_of_the_highest_filled_state_percent": {"Te 5p": 85, "La 4f": 11, "Ca 3d": 1, "La 5d": 1, "the rest": 2}, "shares_of_the_lowest_empty_state_percent": {"La 5d": 78, "Te 5p": 8, "Ca 3d": 7, "La 4f": 3, "the rest": 4}}, "ground_state": {"method": "r²SCAN+rVV10", "program": "our DFT code", "energy_above_hull_meV_per_atom": 111, "magnetic_order": "none"}, "notes_on_the_results": {"notes": ["Part of La 5d lies far down, among the s bands, which pull its lower mark down to −8.8 eV, and can pull its centre too, which comes out at −2.46 eV, so neither is given as a value.", "The remaining notes are on the crystal's structure and ground state.", "Another structure of this formula, one from the Materials Project in space group I-42d, lies 92 meV per atom below the crystal."]}, "run_times": {"this_property": ["Our DFT code, r²SCAN+rVV10 single point with density of states, 2 runs (14 atoms, 108 k-points, 676-point k-mesh for the density of states): 85 to 96 s each on 16 vCPUs (Intel Xeon).", "Of these, the runs added for the analysis of the shells (methods run: r²SCAN+rVV10) used 26 vCPU-minutes.", "Of these, the runs added for the analysis of the band edges (methods run: r²SCAN+rVV10) used 23 vCPU-minutes.", "A calculation may also rest on runs that weren't added for it."]}}